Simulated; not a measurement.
{"formula": "AgAl3As2Te2", "space_group": "P-4m2", "property": "self-trapping of a carrier as a small polaron", "of": {"carrier": "electron"}, "method": {"name": "r²SCAN+rVV10 supercell at one k-point, searched from several distortions in PBEsol, with the carrier's self-interaction avoided by taking its energy from an orbital of the distorted, neutral cell and its forces from a run with a twentieth of it", "program": "VASP 6.6.1, with our DFT code for the permittivities", "known_error": "In 34 cases in oxides and halides, of which only three were free holes, it agreed with measurement on whether a carrier traps itself."}, "notes": ["A starting distortion around a single atom was calculated for Al, and for no other element.", "Only a few of the crystal's bonds and sites were distorted, so a trap elsewhere isn't ruled out.", "The values leave out spin–orbit coupling.", "The remaining notes are on the crystal's structure and ground state.", "r²SCAN+rVV10 puts Cu's and Ag's filled d levels too high, so such a compound's gap is typically 0.6 to 1.1 eV too narrow, and can close."], "structure": {"cell": {"a": 4.123, "c": 12.369}, "sites": [["Ag", "1a", 0, 0, 0], ["Al", "1d", 0, 0, 0.5], ["Al", "2f", 0.5, 0.5, 0.2775], ["As", "2g", 0, 0.5, 0.3886], ["Te", "2g", 0, 0.5, 0.8522]], "relaxed_in": "r²SCAN+rVV10", "starting_structure": "a calculated one, made by putting other elements into a structure from the Materials Project or the Crystallography Open Database and relaxing it with the learned potential PET-OMat"}, "values": {"trapping_energy_eV": 0.0}, "ground_state": {"method": "r²SCAN+rVV10", "program": "our DFT code", "energy_above_hull_meV_per_atom": 32, "magnetic_order": "none"}, "notes_on_the_results": {"notes": ["The supercell has 64 atoms, and its images lie 11.7 Å apart. In that cell, at one mean-value k-point, away from Γ, VASP relaxed three starting distortions with PBEsol, in which none bound the electron, and then the likeliest of them with r²SCAN+rVV10. In r²SCAN+rVV10, at that k-point, the undistorted cell's lowest empty orbital is 48% on Al, 37% on As and 11% on Te, counting only what lies within spheres about the atoms, which would miss much of it if it is s-like.", "No self-trapped electron was found. From the likeliest starting structure it spread too far to count as localised in both functionals, even when the forces that it exerts on the atoms were artificially increased. So the trapping energy is given as 0. A large polaron, wider than the cell, isn't ruled out."]}, "run_times": {"this_property": ["Our DFT code, r²SCAN single point, 2 runs (8 atoms): 10 s (50 k-points) and 10 s (243 k-points) on 4 vCPUs.", "Our DFT code, r²SCAN single point with band energies, 2 runs (8 atoms, 50 k-points): 9 s (bands at 10 k-points) and 12 s (bands at 42 k-points) on 4 vCPUs (AMD EPYC).", "Our DFT code, r²SCAN DFPT Γ-point phonons, permittivity and Born charges with their ground state (8 atoms, 128 k-points, 432-point k-mesh for the density and further k-points of its own for the field's response): 54 s on 16 vCPUs (AMD EPYC)."]}}